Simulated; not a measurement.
{"formula": "Y2GaSbO7", "space_group": "Imma", "property": "relaxed structure and formation energy", "method": {"name": "r²SCAN", "program": "dft", "known_error": "On oxides and halides in our tests, it missed measured formation enthalpies by 0.07 eV per atom and volumes by 1% on average. Its competing phases and elements may have used any of our builds. Put on one zero, their energies agreed within 0.13 meV per atom in nine of ten, but about one magnetic run in fifty ended in another state."}, "notes": ["A learned potential took the relaxation's first steps, and DFT finished it. No distortion of lower symmetry was looked for, except any that an order of spins or orbitals brings, so the crystal may be unstable against one.", "The values with spin–orbit coupling rest on a further run, with no atom moved. All the others leave it out.", "The hull is built from a list of measured and predicted phases of these elements, in the same method. Most of those were relaxed by a learned potential and then loosely by DFT, which in a few left the potential's cell as it was.", "In our tests the cohesive energies of 22 transition metals missed by 0.4 eV per atom on average, and a compound carries its elements' errors in proportion.", "A label such as Y1 counts that element's sites, in the structure's order.", "Our list of phases has no other structure of this formula, so none was compared.", "The gap in r²SCAN is typically 20 to 30% too narrow, by our tests."], "values": {"formation_energy_eV_per_atom": -2.82, "energy_above_hull_meV_per_atom": 2, "cohesive_energy_eV_per_atom": 5.87, "band_gap_eV": 3.39, "gap_is_direct": true, "least_direct_gap_eV": 3.39, "density_g_per_cm3": 6.04, "volume_Å3_per_atom": 12.02, "magnetic_order": "none", "formation_energy_with_spin_orbit_eV_per_atom": -2.816, "band_gap_with_spin_orbit_eV": 3.39, "least_direct_gap_with_spin_orbit_eV": 3.39, "dimensions_of_bonding": 3, "is_polar": false, "nearest_neighbours_Å": {"Sb–O": 1.96, "Ga–O": 1.98, "Y–O": 2.19}, "neighbours": {"Y1": "8 O (2 at 2.23 and 6 at 2.49 Å)", "Y2": "8 O (2 at 2.19 and 6 at 2.48 Å, the nearest two 180° apart)", "Ga": "6 O (2 at 1.98 and 4 at 2.01 Å) [GaO₆ octahedron, angles 81 to 99°]", "Sb": "6 O (4 at 1.96 and 2 at 1.99 Å) [SbO₆ octahedron, angles 82 to 98°]", "O1": "4 Y (2 at 2.19 and 2 at 2.23 Å)", "O2": "2 Sb at 1.99 Å (131° apart) and 2 Y at 2.48 Å", "O3": "2 Ga at 1.98 Å (129° apart) and 2 Y at 2.49 Å", "O4": "1 Sb at 1.96 Å, 1 Ga at 2.01 Å (Sb–O–Ga 130°) and 2 Y at 2.48 and 2.49 Å"}, "shortest_distances_of_other_pairs_Å": {"Y–Y": 3.57, "Y–Sb": 3.57, "Ga–Ga": 3.57, "Y–Ga": 3.6, "Ga–Sb": 3.6, "Sb–Sb": 3.64}, "lowest_mixture_of_other_formulas": [{"formula": "YSbO4", "space_group": "P-1", "share_of_atoms": 0.436, "formation_energy_eV_per_atom": -2.629, "structure_is_from": "the Materials Project"}, {"formula": "Y3Ga5O12", "space_group": "Ia-3d", "share_of_atoms": 0.364, "formation_energy_eV_per_atom": -2.82, "structure_is_from": "the Materials Project"}, {"formula": "Y3SbO7", "space_group": "Cmcm", "share_of_atoms": 0.2, "formation_energy_eV_per_atom": -3.247, "structure_is_from": "the Materials Project"}], "energy_above_that_mixture_meV_per_atom": 2}, "structure": {"cell": {"a": 7.149, "b": 7.274, "c": 10.174}, "sites": [["Y", "4a", 0, 0, 0], ["Y", "4c", 0.25, 0.25, 0.25], ["Ga", "4d", 0.25, 0.25, 0.75], ["Sb", "4b", 0, 0, 0.5], ["O", "4e", 0, 0.25, 0.1263], ["O", "4e", 0, 0.25, 0.4194], ["O", "4e", 0, 0.25, 0.8331], ["O", "16j", 0.2046, 0.0391, 0.6257]], "relaxed_in": "r²SCAN", "before_relaxation": {"source": "a guess, made by putting other elements into another crystal's structure, and relaxing or resizing it with learned potentials", "space_group": "Imma", "cell": {"a": 7.154, "b": 7.278, "c": 10.19}, "sites": [["Y", "4a", 0, 0, 0], ["Y", "4c", 0.25, 0.25, 0.25], ["Ga", "4d", 0.25, 0.25, 0.75], ["Sb", "4b", 0, 0, 0.5], ["O", "4e", 0, 0.25, 0.1264], ["O", "4e", 0, 0.25, 0.4184], ["O", "4e", 0, 0.25, 0.8323], ["O", "16j", 0.205, 0.0395, 0.6257]]}}, "notes_on_the_results": {"notes": ["Through its 8 O, Y1 shares edges with 6 Y, 4 Ga and 2 Sb. Through its 8 O, Y2 shares edges with 6 Y, 2 Ga and 4 Sb. Through its 6 O, Ga shares edges with 6 Y, and corners with 2 Ga (Ga–O–Ga 129°) and 4 Sb. Through its 6 O, Sb shares edges with 6 Y, and corners with 4 Ga and 2 Sb (Sb–O–Sb 131°).", "The formation energy is relative to hcp Y (ferromagnetic in r²SCAN, unlike the real metal; the moments lower that metal by about 40 meV per Y atom), α-Ga, rhombohedral Sb and O₂ molecules.", "The relaxed crystal is itself among the listed phases, one built by analogy with a form of Gd₂GaSbO₇.", "No moments survive from a start with parallel spins.", "The band gap is direct, at Γ."]}, "run_times": {"relaxation_and_ground_state": ["The learned potential PET-MAD, first guess at the structure, which DFT may not use (22 atoms): 14 s on 4 vCPUs (AMD EPYC).", "r²SCAN single point, 3 runs (22 atoms): from 10 s (3×3×3 k-mesh) to 21 s (144 k-points) on 4 vCPUs (AMD EPYC), summing to 50 s.", "r²SCAN relaxation (22 atoms, 48 k-points, 5 steps): 9 s on 16 vCPUs (AMD EPYC).", "r²SCAN single point with band energies (22 atoms, 48 k-points, bands at 54 k-points): 10 s on 16 vCPUs (AMD EPYC).", "r²SCAN single point with band energies (22 atoms, 48 k-points, bands at 4 k-points): 13 s on 4 vCPUs (AMD EPYC).", "r²SCAN+SOC single point with band energies (22 atoms, 3×3×3 k-mesh, bands at 10 k-points): 14 s on 16 vCPUs (AMD EPYC).", "Together these used 14 vCPU-minutes."]}}